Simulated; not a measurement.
{"formula": "In5IBr4", "space_group": "C2/m", "property": "effective masses", "method": {"name": "r²SCAN+rVV10 without spin–orbit coupling or phonons, as the bare bands' conductivity masses, averaged over each edge's carriers at 300 K", "program": "The DFT code and BoltzTraP2 26.3.1", "known_error": "In our tests against HSE06 with spin–orbit coupling, r²SCAN's mean masses were 8% off for the electrons of 12 semiconductors and 13% off for the holes of nine, which were mostly too light."}, "notes": ["A carrier's mass is the harmonic mean over directions.", "The distance to the next band is the least at one k-point, among the states within 0.1 eV of the edge.", "Spin–orbit coupling on its heavy atoms can change the masses markedly.", "Coordinates of k are in the reciprocal axes of the conventional cell."], "caution": "The crystal's structure or ground state is in some doubt; see the notes after the results.", "structure": {"cell": {"a": 14.359, "b": 4.424, "c": 11.64, "beta": 115.21}, "sites": [["In", "2a", 0, 0, 0], ["In", "4i", 0.2097, 0, 0.8725], ["In", "4i", 0.3569, 0, 0.5655], ["I", "2c", 0, 0, 0.5], ["Br", "4i", 0.2203, 0, 0.2512], ["Br", "4i", 0.4651, 0, 0.1795]], "relaxed_in": "r²SCAN+rVV10", "starting_structure": "a calculated one from the Alexandria database"}, "values": {"electron_mass_mₑ": 0.36, "electron_masses_by_direction_mₑ": {"along a": 0.23, "along b": 0.29, "normal to the ab plane": 1.7}, "electron_density_of_states_mass_mₑ": 1.4, "effective_density_of_conduction_states_at_300_K_per_cm3": 4.3e+19, "conduction_bottom_at": "zone-boundary point k = (0.5, 0.5, 0)", "distance_to_the_next_conduction_band_eV": 0.58, "hole_mass_mₑ": 0.34, "hole_masses_by_direction_mₑ": {"at 8° from a": 0.2, "along b": 0.28, "at 8° from the normal to the ab plane": 3.3}, "hole_density_of_states_mass_mₑ": 0.76, "effective_density_of_valence_states_at_300_K_per_cm3": 1.6e+19, "valence_top_at": "zone-boundary point k = (0, 0, 0.5)", "distance_to_the_next_valence_band_eV": 0.76}, "ground_state": {"method": "r²SCAN+rVV10", "program": "dft", "energy_above_hull_meV_per_atom": 63, "magnetic_order": "none"}, "notes_on_the_results": {"notes": ["The remaining notes are on the crystal's structure and ground state.", "The crystal's relaxation moved far from the starting structure.", "At its size, the gap in r²SCAN+rVV10 is typically 20 to 40% too narrow, by our tests, and can be under half the real one."]}, "run_times": {"this_property": ["r²SCAN+rVV10 single point with band energies, 6 runs (10 atoms, 30 k-points): from 5 s (bands at 100 k-points) to 23 s (bands at 320 k-points) on 16 vCPUs, summing to 80 s.", "r²SCAN+rVV10 single point with band energies (10 atoms, 30 k-points, bands at 1 k-point): 13 s on 4 vCPUs (Intel Xeon).", "BoltzTraP2, band interpolation and Boltzmann transport (10 atoms, 3 bands, 653 irreducible k-points): 23 s on 4 vCPUs (Intel Xeon).", "Together these used 24 vCPU-minutes."]}}